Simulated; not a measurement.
{"formula": "TlTaS3", "space_group": "Pnma", "property": "relaxed structure and ground state", "method": {"name": "vdW-DF3-opt2", "program": "VASP 6.6.1", "in_general": "The crystal is relaxed with density functional theory in VASP, a plane-wave PAW code, using vdW-DF3-opt2, a nonlocal van der Waals functional, with spin. DFT starts from a learned potential's guess (PET-MAD or PET-OMat) where that lies near the starting structure, and from the starting structure too where the guess goes far. A few collinear magnetic orders are tried wherever a moment survives, and the relaxation keeps the starting symmetry unless such an order lowers it. All this is at 0 K, for perfectly ordered crystals, without zero-point energy, spin–orbit coupling or a Hubbard U. VASP gives the energies, forces and stresses, and our own optimiser moves the atoms and the cell, with the stress corrected for the finite cutoff.", "caveats": ["Spin–orbit coupling, which is left out, may narrow or close this gap. In our tests on 202 insulators with thallium, pooled over methods from PBE and r²SCAN to hybrids and G₀W₀, it took 0.15 eV off the gap in the median, and up to 1.0."]}, "structure": {"cell": {"a": 9.196, "b": 3.494, "c": 14.248}, "sites": [["Tl", "4c", 0.0301, 0.25, 0.1707], ["Ta", "4c", 0.3392, 0.25, 0.9296], ["S", "4c", 0.2426, 0.25, 0.7841], ["S", "4c", 0.3118, 0.25, 0.5006], ["S", "4c", 0.4751, 0.25, 0.1]], "relaxed_in": "vdW-DF3-opt2", "starting_structure": "a measured one from the Crystallography Open Database", "before_relaxation": {"space_group": "Pnma", "cell": {"a": 9.228, "b": 3.503, "c": 14.209}, "sites": [["Tl", "4c", 0.0272, 0.25, 0.1708], ["Ta", "4c", 0.3393, 0.25, 0.9306], ["S", "4c", 0.2454, 0.25, 0.7854], ["S", "4c", 0.3105, 0.25, 0.5015], ["S", "4c", 0.4758, 0.25, 0.1]]}}, "values": {"volume_Å3_per_atom": 22.89, "density_g_per_cm3": 6.98, "formation_energy_eV_per_atom": -0.866, "band_gap_eV": 0.35, "least_direct_gap_eV": 0.38, "magnetic_order": "none"}, "measured": ["Measured at an unlisted temperature: a = 9.228 Å, b = 3.503 Å and c = 14.209 Å (Teske et al., Zeitschrift für anorganische und allgemeine Chemie 628, 1511, 2002; COD 1535386). The relaxed volume is 0.3% smaller. In the measured cell, the relaxed fractional coordinates put every atom within 0.04 Å of its measured place."], "notes_on_the_results": {"notes": ["Relaxed TlTaS₃: space group Pnma, 20 atoms in the primitive cell, 22.89 Å³ per atom, 6.98 g/cm³", "Neighbours: Tl has 8 S at 3.12 to 3.32 Å and 2 Tl at 3.49 Å. Ta has 6 S at 2.25 to 2.73 Å [TaS₆ octahedron, uneven bonds, angles 81 to 99°]. S1 has 1 Ta at 2.25 Å and 4 Tl (2 at 3.12 and 2 at 3.17 Å). S2 has 2 Ta at 2.45 Å (91° apart) and 3 Tl (1 at 3.16 and 2 at 3.32 Å). S3 has 3 Ta (2 at 2.48 and 1 at 2.73 Å) and 1 Tl at 3.31 Å. The shortest Ta–Ta distance is 3.49 Å.", "Formation energy: −0.866 eV per atom, from hcp Tl (space group P6_3/mmc), bcc Ta (space group Im-3m) and orthorhombic S₈ (space group Fddd).", "Magnetism: no moments survive from a start with parallel spins.", "Band gap (vdW-DF3-opt2): 0.35 eV, indirect, from Γ to a point near k = (0.25, 0, 0). At their nearest, the two edges' k-points lie 0.17 Å⁻¹ apart. The least direct gap is 0.38 eV, at a point near k = (0.17, 0, 0). Spin–orbit coupling, which is left out, may narrow or close this gap. In our tests on 202 insulators with thallium, pooled over methods from PBE and r²SCAN to hybrids and G₀W₀, it took 0.15 eV off the gap in the median, and up to 1.0. Here k is in the reciprocal axes of the conventional cell."]}, "run_times": {"this_calculation": ["VASP, vdW-DF3-opt2 single point, 2 runs (20 atoms): 1.9 min (12 k-points, spin-polarised, light settings) and 3.3 min (64 k-points) on 32 vCPUs.", "The learned potential PET-OMat, finite-difference Hessian to precondition DFT's relaxation, 2 runs (20 atoms): 10 s each on 4 vCPUs (AMD EPYC).", "VASP, vdW-DF3-opt2 relaxation, 2 runs (20 atoms): 6.5 min (20 k-points, 5 steps) and 7.2 min (60 k-points, 3 steps) on 32 vCPUs (Intel Xeon).", "VASP, vdW-DF3-opt2 single point with band energies (20 atoms, 60 k-points, bands at 113 k-points): 9.3 min on 32 vCPUs (AMD EPYC).", "Together these used 15 vCPU-hours."]}}